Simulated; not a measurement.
{"formula": "Na2LiRhO4", "space_group": "P2/m", "property": "magnetic ground state among collinear orders", "method": {"name": "r²SCAN", "program": "dft", "known_error": "On insulators without a U in our tests, it told rightly whether a magnet has a net moment or is an antiferromagnet in 124 of 135, missed measured ordered moments by 0.4 μB on average, and gave an order to 9 of 22 that really have none. Its competing phases and elements may have used any of our builds. Put on one zero, their energies agreed within 0.13 meV per atom in nine of ten, but about one magnetic run in fifty ended in another state."}, "notes": ["The moments are spins alone, and a site's is that within a sphere whose radius is about 0.4 of its atom's shortest bond. That holds only a third to three quarters of a 4d or 5d ion's spin.", "A label such as O1 counts that element's sites, in the structure's order."], "caution": "Some of these results are doubtful; see the notes after them.", "values": {"magnetic_order": "antiferromagnetic", "kind_of_order_is_decided_in_this_method": true, "net_moment_μB_per_formula_unit": 0.0, "site_moments_μB": {"Rh": [0.85, -0.85], "O1": [0.34, -0.34]}, "list_of_orders": [{"order": "the ground state's order (spins opposed in none of the Rh–Rh pairs at 3.09 Å, all at 5.17 Å and all at 5.49 Å)", "energy_meV_per_magnetic_atom": -10.5}, {"order": "spins opposed in none of the Rh–Rh pairs at 3.09 Å, all at 5.17 Å and half at 5.49 Å", "energy_meV_per_magnetic_atom": -8.7}, {"order": "spins opposed in none of the Rh–Rh pairs at 3.09 Å, half at 5.17 Å and all at 5.49 Å", "energy_meV_per_magnetic_atom": -7.6}, {"order": "spins opposed in none of the Rh–Rh pairs at 3.09 Å, all at 5.17 Å and none at 5.49 Å", "energy_meV_per_magnetic_atom": -6.8}, {"order": "parallel spins", "energy_meV_per_magnetic_atom": 0}, {"order": "spins opposed in all of the Rh–Rh pairs at 3.09 Å, all at 5.17 Å and none at 5.49 Å", "energy_meV_per_magnetic_atom": 6.6}]}, "structure": {"cell": {"a": 5.17, "b": 3.086, "c": 5.486, "beta": 107.86}, "sites": [["Na", "1a", 0, 0, 0], ["Na", "1e", 0.5, 0.5, 0], ["Li", "1f", 0, 0.5, 0.5], ["Rh", "1g", 0.5, 0, 0.5], ["O", "2m", 0.2666, 0, 0.7051], ["O", "2n", 0.2786, 0.5, 0.2975]], "relaxed_in": "r²SCAN", "starting_structure": "a calculated one from the Alexandria database"}, "ground_state": {"method": "r²SCAN", "program": "dft", "energy_above_hull_meV_per_atom": 0}, "notes_on_the_results": {"notes": ["By their coarse meshes of k-points, the list's energies can be several meV off.", "Spins are parallel out to 3.09 Å, and opposed in all of the Rh–Rh pairs at 5.17 Å and in all at 5.49 Å. The spins form alternating (1 0 −1) layers, 4.3 Å apart.", "This is the lowest state found from 12 collinear starts. The list's distances and energies, per Rh, are from rougher runs with fewer k-points, on the structure relaxed from parallel spins. With the full k-points, and relaxed only where that promised a gain, this state lies 10.5 meV per Rh below parallel spins. Relaxing this order promised next to no gain, so its structure is the one to which the parallel start relaxed. The list leaves out further states, from −4.8 up.", "Without a U, the gap in r²SCAN of a compound with moments on an open d shell can be several times too narrow.", "The ground state leaves out spin–orbit coupling, which is strong on Rh, and can change or remove the moments, and with them the order and any gap."]}}